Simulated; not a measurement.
{"formula": "La2MoO6", "space_group": "P2_1/c", "property": "barrier to an ion's migration", "of": {"ion": "La", "charge": 3, "mechanism": "vacancy", "path": "the easiest"}, "method": {"name": "r²SCAN in a supercell, on paths from nudged elastic bands in the learned potential PET-MAD", "program": "The DFT code, with UPET 0.3.1 and ASE 3.30 for the paths", "known_error": ""}, "notes": ["The barrier is the least energy, above the lowest form of one isolated vacancy, at which the hops that were found join into an endless path. The energy to make the vacancy, its binding to other defects, and zero-point motion are left out.", "The supercell has 72 atoms and repeats every 11.1 Å, with the crystal's lattice held. The vacancy is made by removing La³⁺, against a uniform background charge, so no polaron goes with it. A real vacancy may take a lower charge than that.", "The potential's own figures and the size corrections come from structures that the learned potential PET-MAD relaxed and DFT didn't. The potential was trained on r²SCAN, and has no notion of charge.", "Each energy has its own size correction, for the strain between the defect and its periodic copies, which the potential finds in a cell of 288 atoms. By a sum over point charges, the charge's interaction with its copies makes the barrier too high by about 1.0 eV divided by the static permittivity, which wasn't calculated.", "The search follows a limited number of forms and hops, and can miss a lower path.", "Fixed settings of the search for hops, unless a run says otherwise: BFGS relaxes the defect's forms to 0.015 eV/Å or for 150 steps, whichever comes first. Each hop is first relaxed halfway along, in up to 5 of the roomiest ways past the atoms in between. Only hops that may bear on a barrier, and a few more, get a band, by one of those ways. Another way gets one only if its middle lies below that band's top, so a lower way can be missed. A band starts with 5 to 9 images between its ends, and has springs of 1 eV/Å² and the improved tangent. FIRE moves it to 0.3 eV/Å or for 25 steps, and then, with its top image climbing and looser limits for the others, to 0.04 eV/Å or for 80 steps. A band that passes a resting place is split there. A top image that hasn't settled is then moved on its own, by BFGS. A hop is given up if its ends relax to other places, if over 0.12 eV/Å is left on its top image, or if an atom jumps over 2.2 Å between images. In a larger cell BFGS relaxes each form and saddle to 0.01 eV/Å or for 110 steps, with a saddle kept from moving along its unstable mode, or along its band if none is found. It counts as lost there if its fastest atom's distance to one of its 4 nearest neighbours changes by over 0.3 Å. Any band still running 120 minutes into the search is stopped, and so is any relaxation at 180 minutes.", "Fixed settings of the denser bands in PET-MAD: up to 12 hops that still have no saddle, and may decide the easiest path or the barrier that was asked for, get such bands from two starts, and keep the lower. Those have 7 to 35 images between their ends, whatever number the run has set, and springs of 5 eV/Å². FIRE moves them whole for up to 250 steps, and only then do their top images climb, by BFGS. They are given up 220 minutes into the search, and in this potential the search's other two limits on time are 180 minutes longer than usual.", "Fixed settings of DFT's correction of a hop: it takes up to 10 quasi-Newton steps, which start from the potential's force constants and move no atom over 0.2 Å. They end once the next is predicted to change the energy by under 0.02 eV, or 0.06 after the last that is allowed, and that change is added. A saddle whose first forces reach 0.15 eV/Å (rms) is also tested by a step off it, if any step is left.", "The remaining notes are on the crystal's structure and ground state.", "The gap in r²SCAN is typically 20 to 30% too narrow, by our tests."], "caution": "The crystal's structure or ground state is in some doubt; see the notes after the results.", "values": {"barrier_eV": 1.43, "path_crosses_the_crystal": "in the (1 0 −2) plane", "hops_calculated_in_DFT": [{"between": "two La sites", "length_Å": 3.95, "saddle_above_the_lowest_form_eV": 1.43}, {"between": "two La sites", "length_Å": 4.44, "saddle_above_the_lowest_form_eV": 1.7}], "neighbours_of_the_moving_ion": {"at_the_limiting_saddle": "5 O at 2.19 to 2.49 Å", "nearest_other_atom_there": "O at 3.29 Å", "nearest_O_there_had_they_not_moved": "1.57 to 3.06 Å", "nearest_O_when_it_is_on_its_lattice_site": "7 at 2.39 to 2.64 Å"}, "size_correction_in_the_barrier_eV": 0.02, "by_the_learned_potential_alone": {"barrier_eV": 1.35, "energies_along_the_limiting_hop_without_size_correction_eV": [0.0, 0.18, 0.63, 1.08, 1.33, 1.04, 0.91, 0.99, 0.76, 0.27, 0.04], "limiting_hop_bows_by_Å": 1.6}}, "structure": {"cell": {"a": 5.565, "b": 6.258, "c": 9.153, "beta": 122.11}, "sites": [["La", "4e", 0.2842, 0.0862, 0.7507], ["Mo", "2a", 0, 0, 0], ["O", "4e", 0.094, 0.059, 0.2286], ["O", "4e", 0.2082, 0.7357, 0.0747], ["O", "4e", 0.3372, 0.1481, 0.0482]], "relaxed_in": "r²SCAN", "starting_structure": "a calculated one from the Materials Project"}, "ground_state": {"method": "r²SCAN", "program": "dft", "energy_above_hull_meV_per_atom": 92, "magnetic_order": "none"}, "notes_on_the_results": {"notes": ["The path that was followed crosses the crystal along b. With other hops, which only the potential followed here and puts no higher than the limiting one, a path crosses the crystal in the (1 0 −2) plane.", "In the potential, and before any correction for the cell's size, the limiting hop has a resting place on the way, 0.42 eV below the saddle.", "On the potential's vacancy and saddle, r²SCAN found forces of 0.16 eV/Å (rms). Relaxing them in r²SCAN moved atoms by up to 0.13 Å. That took 1 step for the vacancy and 1 step for the saddle.", "Of 7 candidate hops, the potential has a finished band for 5. With no correction for the cell's size, it has the limiting hop's top at 1.33 eV. The lowest hops that this calculation left to the potential are one of 4.10 Å, with its top at 0.74 eV; one of 5.01 Å in the bc plane, at 2.25 eV; one of 5.57 Å along a, at 2.75 eV. Those with no finished band include one of 5.39 Å, whose roughly relaxed middle lies at 1.91 eV.", "Joining hops into one network in all three directions takes 1.70 eV, by a calculation that rests partly on structures which only the potential relaxed.", "In the supercell the potential has 1.33 eV for the saddle that limits its own easiest path, and on the same structures, with no atom moved, a second potential, PET-OMat, has 1.22 eV.", "The remaining notes are on the crystal's structure and ground state.", "The crystal lies 92 meV per atom above another structure of this formula, one from the Materials Project in space group I4_1/acd."]}, "run_times": {"this_property": ["The learned potential PET-MAD, relaxations and nudged elastic bands for a vacancy's hops, then single points of the smaller cell in PET-OMat (71 atoms, at least 5 paths, minima and saddles relaxed again with 287 atoms): 31 min on 16 vCPUs (AMD EPYC).", "The learned potential PET-MAD, finite-difference Hessian to precondition DFT's steps, 3 runs (71 atoms): 56 to 68 s each on 4 vCPUs (AMD EPYC), summing to 3.1 min.", "r²SCAN single point, 8 runs (71 atoms, 1 k-point, charged cell): 27 to 46 s each on 4 vCPUs (Intel Xeon), summing to 4.9 min.", "Together these used 8.7 vCPU-hours."]}}